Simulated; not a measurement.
{"formula": "BaHgS2", "space_group": "Pmc2_1", "property": "relaxed structure and ground state", "method": {"name": "AM05", "program": "VASP 6.6.1", "in_general": "The crystal is relaxed with density functional theory in VASP, a plane-wave PAW code, using AM05, a GGA functional, with spin. DFT starts from a learned potential's guess (PET-MAD or PET-OMat) where that lies near the starting structure, and from the starting structure too where the guess goes far. A few collinear magnetic orders are tried wherever a moment survives, and the relaxation keeps the starting symmetry unless such an order lowers it. All this is at 0 K, for perfectly ordered crystals, without zero-point energy, spin–orbit coupling, a Hubbard U or long-range dispersion forces. VASP gives the energies, forces and stresses, and our own optimiser moves the atoms and the cell, with the stress corrected for the finite cutoff."}, "structure": {"cell": {"a": 4.22, "b": 14.327, "c": 7.325}, "sites": [["Ba", "2a", 0, 0.1009, 0], ["Ba", "2a", 0, 0.3902, 0.324], ["Hg", "2b", 0.5, 0.1409, 0.5064], ["Hg", "2b", 0.5, 0.353, 0.84], ["S", "2a", 0, 0.2219, 0.6141], ["S", "2b", 0.5, 0.0163, 0.2744], ["S", "2b", 0.5, 0.2622, 0.1055], ["S", "2b", 0.5, 0.4691, 0.6151]], "relaxed_in": "AM05", "starting_structure": "a measured one from the Crystallography Open Database", "before_relaxation": {"space_group": "Pmc2_1", "cell": {"a": 4.217, "b": 14.409, "c": 7.335}, "sites": [["Ba", "2a", 0, 0.102, 0], ["Ba", "2a", 0, 0.391, 0.3233], ["Hg", "2b", 0.5, 0.1409, 0.5019], ["Hg", "2b", 0.5, 0.351, 0.8359], ["S", "2a", 0, 0.222, 0.6129], ["S", "2b", 0.5, 0.0164, 0.2757], ["S", "2b", 0.5, 0.2628, 0.1047], ["S", "2b", 0.5, 0.4682, 0.6138]]}}, "values": {"volume_Å3_per_atom": 27.68, "density_g_per_cm3": 6.03, "band_gap_eV": 1.2, "least_direct_gap_eV": 1.25, "magnetic_order": "none"}, "measured": ["Measured at an unlisted temperature: a = 4.217 Å, b = 14.409 Å and c = 7.335 Å (Wu et al., Inorganic Chemistry, 2015; COD 4342638). The relaxed volume is 0.6% smaller. In the measured cell, the relaxed fractional coordinates put every atom within 0.04 Å of its measured place."], "notes_on_the_results": {"notes": ["Relaxed BaHgS₂: space group Pmc2_1, 16 atoms in the primitive cell, 27.68 Å³ per atom, 6.03 g/cm³", "Neighbours: Ba1 has 7 S (4 at 3.16, 2 at 3.22 and 1 at 3.32 Å). Ba2 has 7 S (3 at 3.21, 2 at 3.22 and 2 at 3.30 Å). Hg1 has 4 S (1 at 2.47, 2 at 2.53 and 1 at 2.99 Å) [HgS₄, with angles of 85, 98, 113 and 123°; 1 more S at 3.41 Å]. Hg2 has 5 S (2 at 2.34, 1 at 3.25 and 2 at 3.27 Å, the nearest two 169° apart). S1 has 2 Hg at 2.53 Å (113° apart) and 2 Ba at 3.21 and 3.32 Å. S2 and S4 have 2 Hg (1 at 2.34 to 2.47 and 1 at 2.99 to 3.25 Å) and 4 Ba at 3.16 to 3.30 Å. S3 has 1 Hg at 2.34 Å and 4 Ba at 3.22 Å. The shortest Hg–Hg distance is 3.90 Å.", "Elemental S couldn't be calculated in AM05, so there is no formation energy.", "Magnetism: no moments survive from a start with parallel spins.", "Band gap (AM05): 1.20 eV, indirect, from a point near k = (0.05, 0, 0) to the zone-boundary point k = (0, 0.5, 0). At their nearest, the two edges' k-points lie 0.23 Å⁻¹ apart. The least direct gap is 1.25 eV, at the zone-boundary point k = (0, 0.5, 0). Here k is in the reciprocal axes of the conventional cell."]}, "run_times": {"this_calculation": ["VASP, AM05 single point, 2 runs (16 atoms): 65 s (12 k-points, spin-polarised, light settings) and 94 s (60 k-points) on 32 vCPUs (Intel Xeon).", "The learned potential PET-OMat, finite-difference Hessian to precondition DFT's relaxation (16 atoms): 9 s on 4 vCPUs (AMD EPYC).", "VASP, AM05 relaxation (16 atoms, 12 k-points, 3 steps): 2.2 min on 32 vCPUs (AMD EPYC).", "VASP, AM05 single point with band energies (16 atoms, 24 k-points, bands at 59 k-points): 3.6 min on 32 vCPUs (AMD EPYC).", "Together these used 4.5 vCPU-hours."]}}